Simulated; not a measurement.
{"material": "amorphous SiO₂/largely crystalline HfO₂ with an oxide layer of 75% Dy and 25% Sr", "family": "dipole layers between amorphous silica and largely crystalline hafnia", "design": {"dopant": "Dy", "codopant": "Sr", "share": 25}, "added_cations_1e14_per_cm2": {"Dy": 5.44, "Sr": 1.81}, "method": "Learned potentials made this structure. NEP89 quenched the two films, and PET-MAD relaxed them, and then, with every mass set to 25 u, melted the middle of the stack at 5000 K, held it at 3200 K for 4.5 ps, cooled it to 1400 K in 9 ps and then to 100 K, and relaxed it. r²SCAN in our DFT code at 500 eV (PAW, Γ point, dipole correction) then relaxed it for up to 12 steps, towards 0.12 eV/Å. Atoms tagged 0 stayed where the potentials put them, and those tagged 2 moved as one body. The undoped stacks' and crystalline oxides' values were calculated beforehand in our DFT code, with the same PAW files. A threshold shift is the vacuum step of a blank, which is the same stack with a layer of HfO₂, less this stack's. The learned potential is poor for open 4f shells, so it melted Y in place of Dy, and only the DFT relaxation tells the two apart. There Dy is trivalent, with its 4f electrons held in the core, so their levels are left out of the gap.", "check_against_measurements": "This method missed its check: for six elements, differences between mean shifts were 0.32 V off, where 0.25 was allowed and predicting no change gives 0.44. That supports a large change's direction, and not its size. The other quantities are unchecked. Measured with Dy alone, in other stacks: about −0.25 V from a 1 nm cap, of which an unknown share reached the interface (Van Elshocht et al., Journal of Vacuum Science and Technology B 27, 209, 2009). Measured with Sr alone, in other stacks: the most negative of five caps of unknown dose (Kirsch et al., Applied Physics Letters, 2008), whose shifts were 0.25 to 0.6 V in size (Sivasubramani et al., VLSI Symposium 2007).", "limits": "There is no silicon channel, gate metal or fixed charge, and the layer was put at the interface by hand. The potentials have no explicit long-range electrostatics. PET-MAD's energies favour large dipoles more than r²SCAN's do, so it probably exaggerates differences between layers. The slab's free faces can set its gap. The melt's height is fixed by an assumed volume for each oxide, which the added thickness mostly repeats.", "note": "This is one small glass. Its step scatters from glass to glass by 0.6 to 1.2 V, depending on the layer, so only the mean of many is a prediction. A state's shares are as our DFT code divides it among the atoms, and another division would give other shares.", "caution": "Some of these results are doubtful; see the notes after them.", "zero_of_the_shifts": "The blank only adds HfO₂ to HfO₂, which should shift nothing, yet its vacuum step lies 0.26 ± 0.05 V from that of the stack with no layer, for an unknown cause. So the zero of these shifts is unsure by about that much, and those from the blank were mostly more negative than the measured ones.", "threshold_shift_of_all_cells_V": {"mean": -0.654, "standard_error": 0.077, "cells": 128, "mean_from_the_stack_with_no_layer": -0.39}, "r2SCAN": {"vacuum_step_hafnia_less_silica_eV": -0.838, "slab_gap_eV": 4.074, "highest_filled_state_shares": {"O": 0.93, "Si": 0.01, "Hf": 0.0, "Dy": 0.03, "Sr": 0.03}, "lowest_empty_state_shares": {"O": 0.52, "Si": 0.02, "Hf": 0.4, "Dy": 0.04, "Sr": 0.02}, "threshold_shift_V": -0.452, "largest_force_left_eV_per_angstrom": 0.114, "dopants": {"Dy": {"effective_coordination_number": 5.18, "oxygen_bond_angstrom": 2.243, "share_of_its_oxygens_on_Si": 0.68, "share_of_its_oxygens_on_Hf": 0.36}, "Sr": {"effective_coordination_number": 4.95, "oxygen_bond_angstrom": 2.553, "share_of_its_oxygens_on_Si": 0.44, "share_of_its_oxygens_on_Hf": 0.44}}, "Si_O_Si_bridges": 39, "oxygens_on_one_Si": 18, "O_O_bonds": 0}, "structure_from_the_learned_potentials": {"cell_angstrom": [10.5, 10.5, 29.0], "elements": "O Si O Si O O O Si Si Si Si O O O O O O O Si O O O O O O O O Si Si O O O Si Si Si Si O O O O O Si O Si Si O O Si O O O Si Si Si O O Si O O O O O O O O O O Si Si O O Si O O O Hf Hf O O O O Hf Hf O O Hf O O O Hf Hf O Hf O O O O O O Hf Hf Hf O Hf Hf O O O O O O O O O Hf Hf Hf O O O O Hf Hf O O O Hf O O Hf O Hf Hf O Hf O O O O Hf O O O O O Dy O Dy O O O Dy Sr O O O O Sr Dy Dy Dy O O", "tags": "0001110010001000011100110010001011000011000011100001111111001111101111101221112211222212211111211122221112111111111222212222221111212121221222221111111111111111111", "positions_angstrom": [[5.39, 8.342, 5.702], [2.246, 3.444, 5.786], [2.34, 6.485, 7.77], [2.178, 8.116, 11.661], [9.024, 5.454, 10.364], [3.362, 9.004, 12.279], [1.194, 2.421, 5.068], [0.856, 8.887, 6.284], [7.87, 4.35, 9.94], [4.861, 2.137, 6.4], [2.404, 6.354, 6.141], [0.125, 1.775, 7.393], [9.689, 9.116, 10.139], [1.341, 10.381, 5.847], [5.27, 7.155, 8.018], [6.27, 3.005, 6.412], [5.158, 4.375, 8.261], [3.887, 3.012, 10.333], [2.932, 1.648, 10.615], [5.705, 9.756, 12.686], [3.773, 2.955, 5.493], [7.704, 4.504, 8.296], [0.753, 8.728, 12.22], [7.917, 4.372, 13.447], [3.962, 6.274, 5.772], [1.108, 8.76, 7.882], [2.334, 8.173, 10.039], [6.443, 4.4, 7.265], [5.823, 9.786, 6.316], [7.312, 9.922, 5.727], [7.669, 0.314, 10.289], [1.628, 7.661, 5.546], [6.823, 5.267, 12.579], [9.874, 2.774, 16.513], [0.986, 2.712, 8.373], [5.941, 8.342, 8.873], [6.418, 5.698, 6.273], [5.719, 9.681, 7.944], [2.449, 1.886, 12.12], [10.393, 0.781, 13.11], [4.353, 1.982, 7.952], [0.433, 1.247, 5.89], [5.031, 0.62, 5.842], [8.786, 10.09, 6.279], [10.357, 9.702, 13.279], [5.19, 8.595, 10.296], [2.251, 6.587, 12.146], [1.553, 7.498, 8.783], [9.752, 8.802, 6.016], [9.444, 0.815, 5.428], [1.853, 4.984, 5.451], [1.772, 5.795, 13.506], [0.107, 5.013, 10.156], [4.662, 9.619, 11.464], [8.871, 9.063, 13.058], [0.658, 4.366, 11.464], [7.207, 1.821, 10.679], [3.992, 0.402, 10.63], [0.121, 3.906, 9.02], [8.699, 10.322, 7.895], [7.524, 8.299, 9.217], [6.686, 4.847, 10.952], [10.463, 3.393, 15.138], [0.545, 6.511, 9.638], [1.728, 1.78, 9.52], [2.088, 3.343, 7.385], [5.384, 5.095, 13.233], [8.446, 9.707, 9.369], [4.894, 2.994, 9.061], [6.318, 2.396, 9.442], [6.409, 2.037, 12.028], [5.295, 6.881, 6.416], [3.768, 7.409, 19.673], [7.794, 0.577, 23.928], [7.465, 9.327, 22.114], [5.018, 5.815, 19.622], [10.435, 10.039, 16.463], [0.912, 4.09, 20.209], [10.234, 0.582, 23.877], [4.937, 9.333, 21.918], [4.708, 2.067, 14.443], [10.022, 2.514, 19.838], [1.103, 4.077, 22.403], [2.543, 4.076, 23.93], [4.984, 7.582, 23.876], [8.939, 5.827, 23.503], [8.633, 9.431, 17.324], [7.793, 4.077, 23.932], [2.216, 2.327, 22.115], [7.424, 3.848, 18.461], [7.56, 7.606, 17.658], [0.845, 0.991, 20.097], [3.889, 6.834, 16.067], [8.436, 1.82, 18.842], [2.544, 0.576, 23.929], [6.076, 2.341, 18.055], [8.959, 6.991, 18.794], [8.939, 4.296, 19.668], [7.466, 2.328, 22.116], [3.688, 5.826, 23.504], [3.689, 9.326, 23.503], [6.353, 4.078, 22.404], [1.131, 6.056, 18.233], [10.271, 5.943, 19.79], [7.282, 0.436, 17.563], [2.216, 9.327, 22.115], [2.524, 6.47, 14.762], [0.94, 7.508, 20.342], [3.8, 4.213, 19.941], [3.288, 2.093, 18.576], [0.754, 9.354, 18.157], [6.257, 3.991, 20.194], [8.055, 7.107, 15.803], [8.584, 3.823, 16.72], [4.896, 2.416, 19.764], [1.102, 0.577, 22.404], [8.939, 2.328, 23.505], [10.234, 4.082, 23.873], [10.188, 2.334, 21.919], [6.209, 7.503, 20.262], [7.794, 7.577, 23.929], [1.103, 7.577, 22.401], [8.939, 9.327, 23.504], [2.543, 7.576, 23.927], [10.187, 9.336, 21.918], [10.187, 5.836, 21.918], [5.039, 9.145, 19.842], [5.336, 7.952, 15.409], [6.604, 0.177, 15.765], [2.055, 7.869, 18.672], [2.216, 5.826, 22.115], [1.962, 0.603, 18.504], [6.353, 7.577, 22.403], [3.239, 9.788, 19.166], [6.352, 0.576, 22.403], [5.769, 0.574, 20.211], [7.466, 5.826, 22.117], [10.234, 7.582, 23.874], [1.588, 0.691, 16.531], [3.688, 2.326, 23.505], [4.938, 2.333, 21.921], [4.983, 4.081, 23.876], [4.984, 0.579, 23.875], [4.937, 5.836, 21.92], [0.152, 6.015, 13.627], [9.297, 7.534, 11.489], [2.295, 4.255, 13.528], [0.67, 2.833, 12.987], [6.244, 9.251, 18.189], [2.94, 8.277, 16.878], [3.922, 5.591, 17.67], [9.104, 5.37, 14.944], [7.088, 2.015, 14.268], [6.564, 5.72, 18.136], [9.234, 1.273, 16.303], [7.437, 6.804, 12.652], [0.327, 9.211, 14.76], [4.082, 10.445, 15.18], [4.232, 3.278, 12.872], [6.923, 8.509, 14.072], [2.317, 4.177, 18.398], [0.37, 2.815, 17.841], [8.453, 2.911, 10.484]]}, "structure_after_r2SCAN": {"cell_angstrom": [10.5, 10.5, 29.0], "elements": "O Si O Si O O O Si Si Si Si O O O O O O O Si O O O O O O O O Si Si O O O Si Si Si Si O O O O O Si O Si Si O O Si O O O Si Si Si O O Si O O O O O O O O O O Si Si O O Si O O O Hf Hf O O O O Hf Hf O O Hf O O O Hf Hf O Hf O O O O O O Hf Hf Hf O Hf Hf O O O O O O O O O Hf Hf Hf O O O O Hf Hf O O O Hf O O Hf O Hf Hf O Hf O O O O Hf O O O O O Dy O Dy O O O Dy Sr O O O O Sr Dy Dy Dy O O", "tags": "0001110010001000011100110010001011000011000011100001111111001111101111101221112211222212211111211122221112111111111222212222221111212121221222221111111111111111111", "positions_angstrom": [[5.39, 8.342, 5.702], [2.246, 3.444, 5.786], [2.34, 6.485, 7.77], [2.285, 8.16, 11.582], [9.049, 5.457, 10.35], [3.411, 9.114, 12.216], [1.194, 2.421, 5.068], [0.856, 8.887, 6.284], [7.866, 4.387, 9.946], [4.861, 2.137, 6.4], [2.404, 6.354, 6.141], [0.125, 1.775, 7.393], [9.73, 9.123, 10.091], [1.341, 10.381, 5.847], [5.27, 7.155, 8.018], [6.27, 3.005, 6.412], [5.158, 4.375, 8.261], [3.882, 3.038, 10.301], [2.961, 1.653, 10.575], [5.744, 9.975, 12.536], [3.773, 2.955, 5.493], [7.704, 4.504, 8.296], [0.86, 8.755, 12.11], [7.942, 4.558, 13.369], [3.962, 6.274, 5.772], [1.108, 8.76, 7.882], [2.408, 8.19, 9.968], [6.443, 4.4, 7.265], [5.823, 9.786, 6.316], [7.312, 9.922, 5.727], [7.708, 0.348, 10.299], [1.628, 7.661, 5.546], [6.827, 5.447, 12.538], [10.028, 3.028, 16.19], [0.986, 2.712, 8.373], [5.941, 8.342, 8.873], [6.418, 5.698, 6.273], [5.719, 9.681, 7.944], [2.563, 1.843, 12.108], [10.572, 0.779, 13.097], [4.353, 1.982, 7.952], [0.433, 1.247, 5.89], [5.031, 0.62, 5.842], [8.786, 10.09, 6.279], [10.482, 9.701, 13.174], [5.188, 8.579, 10.284], [2.443, 6.637, 12.05], [1.553, 7.498, 8.783], [9.752, 8.802, 6.016], [9.444, 0.815, 5.428], [1.853, 4.984, 5.451], [1.758, 5.841, 13.31], [0.125, 5.03, 10.126], [4.705, 9.698, 11.367], [8.994, 9.134, 12.908], [0.765, 4.394, 11.387], [7.22, 1.847, 10.695], [4.018, 0.421, 10.474], [0.121, 3.906, 9.02], [8.699, 10.322, 7.895], [7.523, 8.322, 9.218], [6.682, 4.946, 10.926], [10.575, 3.652, 14.816], [0.545, 6.542, 9.644], [1.713, 1.794, 9.534], [2.088, 3.343, 7.385], [5.405, 5.22, 13.234], [8.463, 9.719, 9.375], [4.907, 2.992, 9.052], [6.319, 2.388, 9.45], [6.437, 2.142, 12.039], [5.295, 6.881, 6.416], [4.01, 7.674, 19.312], [8.072, 0.848, 23.521], [7.744, 9.598, 21.707], [5.238, 6.067, 19.226], [10.556, 10.278, 16.192], [1.212, 4.333, 19.796], [10.513, 0.853, 23.47], [5.215, 9.604, 21.511], [4.662, 2.238, 14.376], [10.284, 2.77, 19.461], [1.382, 4.348, 21.996], [2.821, 4.347, 23.522], [5.262, 7.852, 23.469], [9.218, 6.098, 23.096], [8.838, 9.715, 17.216], [8.072, 4.348, 23.525], [2.495, 2.598, 21.708], [7.68, 4.107, 18.166], [7.748, 7.871, 17.529], [1.124, 1.248, 19.702], [3.955, 6.97, 15.609], [8.654, 2.089, 18.543], [2.822, 0.847, 23.522], [6.323, 2.624, 17.643], [9.255, 7.209, 18.465], [9.21, 4.548, 19.344], [7.744, 2.599, 21.709], [3.966, 6.097, 23.097], [3.967, 9.596, 23.096], [6.632, 4.349, 21.997], [1.403, 6.3, 17.838], [10.587, 6.171, 19.409], [7.447, 0.669, 17.299], [2.494, 9.598, 21.708], [2.314, 6.477, 14.686], [1.219, 7.763, 19.944], [4.036, 4.458, 19.512], [3.536, 2.327, 18.173], [0.986, 9.608, 17.813], [6.479, 4.238, 19.832], [8.087, 7.425, 15.626], [8.775, 4.114, 16.413], [5.131, 2.667, 19.353], [1.381, 0.848, 21.997], [9.218, 2.598, 23.098], [10.513, 4.353, 23.466], [10.467, 2.605, 21.512], [6.498, 7.786, 19.798], [8.073, 7.848, 23.522], [1.382, 7.848, 21.994], [9.217, 9.598, 23.097], [2.822, 7.846, 23.52], [10.466, 9.607, 21.51], [10.465, 6.107, 21.511], [5.236, 9.405, 19.45], [5.229, 8.124, 14.767], [6.882, 0.28, 15.45], [2.308, 8.121, 18.266], [2.494, 6.097, 21.708], [2.192, 0.858, 18.086], [6.631, 7.848, 21.996], [3.476, 10.036, 18.715], [6.631, 0.847, 21.996], [6.051, 0.833, 19.76], [7.744, 6.097, 21.71], [10.513, 7.853, 23.467], [1.715, 0.918, 16.126], [3.967, 2.597, 23.098], [5.217, 2.604, 21.514], [5.262, 4.352, 23.469], [5.263, 0.85, 23.468], [5.215, 6.107, 21.512], [0.141, 6.192, 13.233], [9.377, 7.522, 11.46], [2.344, 4.323, 13.371], [0.753, 2.84, 12.871], [6.357, 9.487, 17.776], [3.132, 8.481, 16.447], [4.181, 5.872, 17.295], [9.149, 5.691, 14.716], [7.011, 2.411, 14.334], [6.814, 5.949, 17.828], [9.36, 1.541, 16.014], [7.482, 6.955, 12.6], [0.404, 9.165, 14.655], [3.988, 10.493, 14.696], [4.276, 3.398, 12.75], [7.049, 8.889, 13.998], [2.573, 4.409, 17.947], [0.583, 3.068, 17.464], [8.449, 2.95, 10.491]]}, "notes_on_the_results": {"known_limit": "Where our DFT code holds a lanthanide's 4f shell in the core, it uses pslibrary's PAW files with an added f projector. That projector was set by agreement with VASP, so a repeat in VASP isn't wholly independent. "}, "run_times": ["melt and quench of 2 cells with the learned potential PET-MAD, 64 runs (163 atoms): 3,008 to 5,317 s each on 4 vCPUs (AMD EPYC, Intel Xeon).", "r²SCAN relaxation in our DFT code, 128 runs (163 atoms): 132 to 800 s each on 16 vCPUs (AMD EPYC, Intel Xeon).", "HSE06 single point in our DFT code, 4 runs (163 atoms): 485 to 1,202 s each on 16 vCPUs (AMD EPYC, Intel Xeon)."]}